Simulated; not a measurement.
{"formula": "Tl3La2BiTe6", "space_group": "C2/m", "property": "orbital make-up of the electronic states", "method": {"name": "r²SCAN+rVV10, with Löwdin's projections of the states", "program": "our DFT code", "known_error": "In our tests on 61 crystals, our DFT code and VASP agreed within 0.05 eV on a centre and 1 point on a share nine times in ten, but another choice of orbitals often changes a share by 10 to 60% of itself, and typically moves a centre by 0.1 eV, or by 0.3 for an early metal's d and 0.7 for a metal's p."}, "notes": ["Our DFT code projects the states on free atoms' orbitals, made orthogonal by Löwdin's method, and our own script averages over energy, so counts and shares are approximate.", "A shell's centre is the mean energy of the middle 80% of its filled states, over all its element's atoms, and its marks are the means around their 10% and 90% points. Its count includes its share of the bonds, so a formally empty shell has one too.", "The shares of the highest filled and the lowest empty state are means over any states that are degenerate with them. Those within 0.3 eV can differ, since a flatter band nearby can outweigh that state.", "The rest of the states lies in shells that aren't named, such as most elements' outer s, or in no orbital, as between the atoms. Most metals' empty p shells aren't projected on, so their neighbours' counts and shares take in part of that weight.", "The d shell of La is wide enough to take in part of the neighbours' states, so its weight in the filled states can be too high.", "The f shell of La is empty in the free atom, so its count is mixed in from other states, and its weight in the filled states depends much on the projection.", "r²SCAN puts the empty f levels of La too low, so their share of the lowest empty states can be too high.", "These states are calculated without spin–orbit coupling, which would split Bi 6p, Te 5p and Tl 6p, and could mix or swap the make-up of the band edges.", "The remaining notes are on the crystal's structure and ground state.", "The ground state's two gaps alone don't show whether spin–orbit coupling has inverted the bands.", "Without spin–orbit coupling, the gap in r²SCAN+rVV10 of a compound of Pb, Bi or Po can be far wider than the real one, as it is in PbTe and Bi₂Te₃.", "With spin–orbit coupling a gap in r²SCAN+rVV10 is usually too narrow, unless the bands are inverted, so it needn't be nearer the real one than the gap without."], "structure": {"cell": {"a": 7.964, "b": 13.805, "c": 8.416, "beta": 108.45}, "sites": [["Tl", "2a", 0, 0, 0], ["Tl", "4g", 0, 0.3297, 0], ["La", "4h", 0, 0.1661, 0.5], ["Bi", "2d", 0, 0.5, 0.5], ["Te", "4i", 0.2492, 0, 0.7281], ["Te", "8j", 0.2382, 0.3362, 0.7238]], "relaxed_in": "r²SCAN+rVV10", "starting_structure": "a calculated one from the Alexandria database"}, "values": {"filled_shells": {"Tl 6s": {"electrons_per_atom": 1.9, "centre_eV": -4.95, "lower_mark_eV": -5.9, "upper_mark_eV": -1.1}, "Tl 6p": {"electrons_per_atom": 1.1, "centre_eV": null, "lower_mark_eV": null, "upper_mark_eV": -1.5}, "La 5d": {"electrons_per_atom": 1.8, "centre_eV": null, "lower_mark_eV": null, "upper_mark_eV": -1.1}, "La 4f": {"electrons_per_atom": 0.2, "centre_eV": -1.44, "lower_mark_eV": -4.0, "upper_mark_eV": -0.8}, "Bi 6s": {"electrons_per_atom": 2.0, "centre_eV": -11.12, "lower_mark_eV": -12.4, "upper_mark_eV": -5.2}, "Bi 6p": {"electrons_per_atom": 2.5, "centre_eV": null, "lower_mark_eV": null, "upper_mark_eV": -2.2}, "Te 5s": {"electrons_per_atom": 1.7, "centre_eV": -10.64, "lower_mark_eV": -11.6, "upper_mark_eV": -8.9}, "Te 5p": {"electrons_per_atom": 4.4, "centre_eV": -2.11, "lower_mark_eV": -4.2, "upper_mark_eV": -1.1}}, "shares_within_0.3_eV_of_the_valence_band_top_percent": {"Te 5p": 64, "Tl 6s": 21, "La 4f": 5, "La 5d": 3, "Tl 6p": 2, "Bi 6p": 2, "Te 5s": 2, "the rest": 1}, "shares_within_0.3_eV_of_the_conduction_band_bottom_percent": {"Bi 6p": 33, "Tl 6p": 28, "La 5d": 14, "Te 5p": 8, "Te 5s": 7, "La 4f": 5, "the rest": 4}, "shares_of_the_highest_filled_state_percent": {"Te 5p": 65, "Tl 6s": 21, "La 4f": 6, "Bi 6p": 3, "Te 5s": 2, "Tl 6p": 1, "the rest": 1}, "shares_of_the_lowest_empty_state_percent": {"Bi 6p": 35, "Tl 6p": 33, "Te 5s": 10, "La 5d": 9, "Te 5p": 5, "La 4f": 4, "the rest": 3}}, "ground_state": {"method": "r²SCAN+rVV10", "program": "our DFT code", "energy_above_hull_meV_per_atom": 13, "magnetic_order": "none"}, "notes_on_the_results": {"notes": ["Part of Tl 6p lies far down, among the s bands, which pull its lower mark down to −10.8 eV, and can pull its centre too, which comes out at −3.81 eV, so neither is given as a value.", "Part of La 5d lies far down, among the s bands, which pull its lower mark down to −9.3 eV, and can pull its centre too, which comes out at −2.76 eV, so neither is given as a value.", "Part of Bi 6p lies far down, among the s bands, which pull its lower mark down to −8.7 eV, and can pull its centre too, which comes out at −3.77 eV, so neither is given as a value.", "Energies are from the valence-band top, and states are counted down to −12 eV, or −17 for Tl 6s, Tl 6p, La 5d, Bi 6s, Bi 6p, Te 5s and Te 5p. A shell may have gaps between its marks, so its centre is a mean and needn't be a level. Weight in a distant band can pull a mark far out, and the centre too."]}, "run_times": {"this_property": ["Our DFT code, r²SCAN+rVV10 single point with density of states (12 atoms, 100 k-points, 567-point k-mesh for the density of states): 93 s on 16 vCPUs (Intel Xeon)."]}}